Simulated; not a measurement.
{"formula": "Pb2MgTeO6", "space_group": "Fm-3m", "property": "electronic permittivity and Born charges", "method": {"name": "HSE06 perturbation theory, with the ions held, on the structure from r²SCAN", "program": "dft", "known_error": "In our tests of HSE06 on 19 crystals without moments, the electronic permittivity was typically 2% from the measured one, and at worst 35% too low."}, "notes": ["The indices and the reflectance, at normal incidence, hold well below the gap and above the vibrations, and the polarisability is by Clausius and Mossotti's relation.", "Tensors have x along a and y in the plane of a and b, and a Born tensor is that of the atom at its site's listed position, with a row for each direction of the field.", "The values leave out spin–orbit coupling.", "The remaining notes are on the crystal's structure and ground state.", "The gap in r²SCAN is typically 20 to 30% too narrow, by our tests.", "With spin–orbit coupling a gap in r²SCAN is usually too narrow, so it needn't be nearer the real one than the gap without."], "caution": "Some of these results are doubtful; see the notes after them.", "structure": {"cell": {"a": 7.985}, "sites": [["Pb", "8c", 0.25, 0.25, 0.25], ["Mg", "4a", 0, 0, 0], ["Te", "4b", 0.5, 0.5, 0.5], ["O", "24e", 0.2595, 0, 0]], "relaxed_in": "r²SCAN", "starting_structure": "a measured one from the Crystallography Open Database"}, "values": {"electronic_permittivity": 4.88, "refractive_index": 2.21, "principal_refractive_indices": [2.208, 2.208, 2.208], "birefringence": 0.0, "reflectance_below_the_gap": 0.142, "electronic_polarisability_Å3_per_formula_unit": 17.1, "electronic_permittivity_tensor": [[4.88, 0, 0], [0, 4.88, 0], [0, 0, 4.88]], "born_charges_e": [{"site": "Pb", "mean": 3.82}, {"site": "Mg", "mean": 2.57}, {"site": "Te", "mean": 4.72}, {"site": "O", "mean": -2.49, "tensor": [[-2.62, 0, 0], [0, -2.42, 0], [0, 0, -2.42]]}]}, "ground_state": {"method": "r²SCAN", "program": "dft", "energy_above_hull_meV_per_atom": 6, "magnetic_order": "none"}, "notes_on_the_results": {"notes": ["The structure's stability wasn't tested in HSE06. In r²SCAN a vibration at Γ is imaginary, at 105i cm⁻¹."]}, "run_times": {"this_property": ["HSE06 single point (10 atoms, 3×3×3 k-mesh): 7 s on 16 vCPUs (AMD EPYC).", "HSE06 DFPT permittivity and Born charges with their ground state (10 atoms, 3×3×3 k-mesh, further k-points of its own for the field's response): 28 s on 16 vCPUs (AMD EPYC).", "Together these used 9.3 vCPU-minutes."]}}